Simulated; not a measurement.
{"title": "HF turning NH₂ into NH₃, on GaN(0001), with NH₂ on three in four of the top Ga atoms and NH₃ on the rest", "sort": "an anion's removal by an acid", "process": "chemical etching, by neutral molecules or atoms in a vacuum, with no ions, light or solvent", "equation": "*Ga + *NH₂ + HF(g) → *Ga–F + NH₃(g)", "notation": "A star marks an atom that is bound to the rest of the solid, a dot a dangling bond, and (g) one molecule or atom in the gas.", "surface": "GaN(0001), with NH₂ on three in four of the top Ga atoms and NH₃ on the rest.", "molecules": ["HF, hydrogen fluoride"], "series": [{"series": "A molecule parts over two of the surface's atoms (the proton's relay: none; the surface: GaN(0001), with NH₂ on three in four of the top Ga atoms and NH₃ on the rest; the atoms to which its halves are drawn: Ga and NH₂)", "what_changes": "the etchant", "here": "HF"}, {"series": "A molecule parts over two of the surface's atoms (the etchant: HF; the surface: GaN(0001), with NH₂ on three in four of the top Ga atoms and NH₃ on the rest; the atoms to which its halves are drawn: Ga and NH₂)", "what_changes": "the proton's relay", "here": "none"}, {"series": "A molecule parts over two of the surface's atoms (the etchant: HF; the proton's relay: none; the atoms to which its halves are drawn: a cation and NH₂)", "what_changes": "the surface and its site", "here": "GaN(0001), with NH₂ on three in four of the top Ga atoms and NH₃ on the rest; Ga and NH₂"}], "method": {"slab": "The slab was cut from the bulk crystal, with 4 bilayers, and H on three in four of the back's N atoms, which fills its bands. The lowest 2 bilayers and those H are held. The best arrangements from annealing with the learned potential PET-MAD-S were at most 0.01 eV lower in DFT. For this record DFT relaxed all but the 57 held atoms of the slab's 144 (Ga₄₈N₆₀H₃₆), in a periodic cell of 11.01 by 11.01 Å at 120° (1.05 nm²) that is 27.5 Å high.", "dft": "Plane-wave PAW DFT, with a cutoff of 570 eV (around which the plane waves fade out), a 2×2 mesh of k-points shifted from Γ by 0.5 and 0.5 of a step, Gaussian smearing of 0.01 eV and a dipole correction. Each gas is one molecule in a box, at the same cutoff. Structures were converged on r²SCAN+rVV10's own forces, to 0.03 eV/Å unless a doubt says otherwise, by our optimiser, in which a learned potential only chooses the next point. Each energy is then a single point with a search for lower electronic states, magnetic ones included. The values in HSE06-D3(BJ), rev-vdW-DF2, RPBE and ωB97M-V are such single points on r²SCAN+rVV10's structures, and not those methods' own minima or saddles. RPBE has no dispersion term, so can put a state that dispersion binds, as it does a large adsorbed molecule, far too high.", "search": "Paths were searched with the potential PET-MAD (PET-MAD-S 1.6, learned from r²SCAN without spin), with D3(BJ) added. From 5 choices of reacting atoms it relaxed 179 poses with the bonds half made, tried to climb from 27 of them to saddles, and drove the bonds from 16 other starts, and found 18 paths, repeats included. The choices were of these sorts: over two bonded atoms; over two atoms that aren't bonded. 7 of the lowest paths were then tried in DFT. The record gives one that runs downhill from the gas if there is one, and otherwise the lowest, preferring those without side reactions. Each saddle has a negative curvature in DFT, and was followed down on both sides. A lower path, or another reaction altogether, may exist. Any barrier between the gas and the path's start wasn't searched for in DFT. Beside those counts, a second search from 40 new starts, with another learned potential, offered DFT two further paths. The lowest product was also sought by a second search, from new starts.", "zero_point_terms": "They are harmonic, from the vibrations of 15 atoms at and around the reacting bonds, with all the others held.", "warnings": "The optimiser's points go through the program's interface for dynamics, which can warn of a trajectory's energy whenever the search jumps to an unrelated structure. A real change of electronic state at a given structure shows against its single point, and is then listed as a doubt."}, "known_errors": ["This sort of step hasn't been checked against measurements. Where 17 saddles from the same search were set against experiments, mostly for small molecules on silicon and metals, r²SCAN+rVV10's energy from the gas was off by 0.38 eV on average (70% of their mean size), and too low in 16.", "In a random 44 steps with a whole barrier, a harder search from another seed moved that by a mean 0.04 eV (3%), and lowered no highest saddle by over 0.05 eV, but in two it found only a barrier 0.3 or 0.5 eV (5 or 48%) higher. Of eight with a partial or stray path, it lowered one by 1.05 eV (75% of those barriers' mean). Of 11 with no barrier, it gave a saddle in one. ", "Energies are electronic ones, extrapolated to no smearing, with no zero-point, thermal or entropy terms and no spin–orbit coupling. They hold for this slab and coverage, and the slab's size wasn't varied for this case."], "doubts": ["The slab is undoped, so the field of the crystal's spontaneous polarisation isn't screened by carriers.", "Some of these results are doubtful; see the notes after them."], "reacting_bonds": {"mechanism_searched": "The molecule's F goes to Ga. Its H goes to NH₂, which leaves as NH₃.", "site_and_mechanism": "over two atoms that aren't bonded", "bonds_to_form": ["Ga86–F145", "N133–H146"], "bonds_to_break": ["F145–H146"], "bonds_free_to_break_or_stay": ["N133–Ga93"]}, "outcome": "One saddle was found on the path.", "values": [{"quantity": "barrier, for a later part of the step", "definition": "The energy of the saddle less that of the path's start.", "eV": {"r²SCAN+rVV10": 1.08, "HSE06-D3(BJ)": 1.15, "rev-vdW-DF2": 1.19, "RPBE": 1.5, "ωB97M-V": 1.07}, "agreement": "The slab's 4 methods with dispersion span 0.12 eV, or 11% of r²SCAN+rVV10's value.", "zero_point_term_to_add_eV": {"r²SCAN+rVV10": 0.04}}, {"quantity": "saddle's energy from the gas, for a later part of the step", "definition": "The energy of the saddle less that of the reactants apart. It's negative where the saddle lies below the gas's level.", "eV": {"r²SCAN+rVV10": 0.17, "HSE06-D3(BJ)": 0.27, "rev-vdW-DF2": 0.32, "RPBE": 0.99, "ωB97M-V": 0.36}, "agreement": "The slab's 4 methods with dispersion agree on the sign, and span 0.19 eV, or 112% of r²SCAN+rVV10's value. RPBE, without dispersion, has the same sign as r²SCAN+rVV10.", "zero_point_term_to_add_eV": {"r²SCAN+rVV10": 0.18}}, {"quantity": "reverse barrier, for a part of the step", "definition": "The energy of the saddle less that of the path's end.", "eV": {"r²SCAN+rVV10": 0.37, "HSE06-D3(BJ)": 0.26, "rev-vdW-DF2": 0.26, "RPBE": 0.24, "ωB97M-V": 0.39}, "agreement": "The slab's 4 methods with dispersion span 0.13 eV, or 35% of r²SCAN+rVV10's value.", "zero_point_term_to_add_eV": {"r²SCAN+rVV10": -0.01}}, {"quantity": "adsorption energy", "definition": "The energy of the adsorbed complex less that of the reactants apart. It's negative where the gas binds, before it reacts. Only places near the reacting sites were searched.", "eV": {"r²SCAN+rVV10": -0.53, "HSE06-D3(BJ)": -0.45, "rev-vdW-DF2": -0.45, "RPBE": -0.16, "ωB97M-V": -0.36}, "agreement": "The slab's 4 methods with dispersion agree on the sign, and span 0.17 eV, or 32% of r²SCAN+rVV10's value. RPBE, without dispersion, has the same sign as r²SCAN+rVV10.", "zero_point_term_to_add_eV": {"r²SCAN+rVV10": 0.06}}, {"quantity": "reaction energy", "definition": "The energy of the products apart less that of the reactants apart. It's negative where the step releases energy. The surface after was relaxed from this path's end, and may not be in its lowest form.", "eV": {"r²SCAN+rVV10": -1.29, "HSE06-D3(BJ)": -1.15, "rev-vdW-DF2": -1.25, "RPBE": -1.54, "ωB97M-V": -1.24}, "agreement": "The slab's 4 methods with dispersion agree on the sign, and span 0.14 eV, or 11% of r²SCAN+rVV10's value. RPBE, without dispersion, has the same sign as r²SCAN+rVV10.", "zero_point_term_to_add_eV": {"r²SCAN+rVV10": 0.01}}, {"quantity": "reaction energy before anything leaves", "definition": "The energy of the path's end less that of the reactants apart.", "eV": {"r²SCAN+rVV10": -0.21, "HSE06-D3(BJ)": 0.02, "rev-vdW-DF2": 0.06, "RPBE": 0.75, "ωB97M-V": -0.03}, "agreement": "The slab's 4 methods with dispersion disagree on the sign, and span 0.27 eV, or 129% of r²SCAN+rVV10's value. RPBE, without dispersion, has the opposite sign to r²SCAN+rVV10.", "zero_point_term_to_add_eV": {"r²SCAN+rVV10": 0.19}}, {"quantity": "desorption energy of what leaves", "definition": "The energy of the products apart less that of the path's end. It includes the surface's relaxation afterwards, and no barrier to it was searched for.", "eV": {"r²SCAN+rVV10": -1.08, "HSE06-D3(BJ)": -1.17, "rev-vdW-DF2": -1.31, "RPBE": -2.28, "ωB97M-V": -1.2}, "agreement": "The slab's 4 methods with dispersion agree on the sign, and span 0.23 eV, or 21% of r²SCAN+rVV10's value. RPBE, without dispersion, has the same sign as r²SCAN+rVV10.", "zero_point_term_to_add_eV": {"r²SCAN+rVV10": -0.18}}], "notes": ["No rate is given, since the barrier or the vibrations that were calculated don't support one."], "states": {"about": "All of these are r²SCAN+rVV10's, unless a key names another method. An atom's number is its place in the cell, and a bonded neighbour is any atom within about 1.3 times the sum of the covalent radii, which at a saddle can be a mere contact. Energies count from the surface before the step, with any arriving gas far away. An imaginary wavenumber is from DFT's curvature along a direction that the optimiser's model gave, so its size is a lower limit. Stiff vibrations are the harmonic ones above 1300 cm⁻¹, of the atoms around the reacting bonds alone. A slab's gap and edges are those of the whole thin slab at its k-points, surface states and underside included, so they aren't the material's own. Those points omit Γ, so they can overstate even the slab's gap, and serve only to compare states. Where a molecule has no bound empty level, its LUMO is a state of its box. The dipole is the whole cell's, and is positive where its positive end is on top.", "in_order": [{"state": "the surface before the step", "is": "a minimum", "lengths_Å": {"N133–Ga93": 1.92}, "stiff_vibrations_per_cm": [1528, 1610, 3463, 3486, 3524, 3579], "bonded_neighbours_Å": {"Ga86": "N110 1.91, N77 1.94, N73 1.95, N74 1.96", "Ga93": "N133 1.92, N77 1.94, N81 1.95, N80 1.95", "N133": "H134 1.02, H135 1.02, Ga93 1.92"}, "bader_charges_e": {"Ga86": 1.69, "Ga93": 1.67, "N133": -1.3}, "gap_eV": {"r²SCAN+rVV10": 3.07, "HSE06-D3(BJ)": 3.78}, "band_edges_from_the_vacuum_eV": {"r²SCAN+rVV10": {"highest_filled": -5.35, "lowest_empty": -2.28}, "HSE06-D3(BJ)": {"highest_filled": -5.89, "lowest_empty": -2.11}}, "dipole_e_Å": -0.53}, {"state": "the arriving gas", "is": "a molecule of HF", "lengths_Å": {"F145–H146": 0.92}, "stiff_vibrations_per_cm": [4095], "bonded_neighbours_Å": {"F145": "H146 0.92", "H146": "F145 0.92"}, "bader_charges_e": {"F145": -0.72, "H146": 0.72}, "homo_lumo_gap_eV": {"r²SCAN+rVV10": 9.73, "HSE06-D3(BJ)": 10.74}}, {"state": "the adsorbed complex", "is": "a minimum off the path, the lowest that was found with the gas whole, which may lie at another site", "energy_eV": -0.53, "lengths_Å": {"F145–H146": 1.07, "H146–N110": 1.37, "F145–H109": 1.81}, "bonded_neighbours_Å": {"H109": "N106 1.03", "N110": "H112 1.01, H111 1.02, Ga86 1.95", "F145": "H146 1.07", "H146": "F145 1.07"}, "bader_charges_e": {"H109": 0.47, "N110": -1.27, "F145": -0.78, "H146": 0.64, "sum over the atoms from the gas": -0.14}, "gap_eV": {"r²SCAN+rVV10": 3.06, "HSE06-D3(BJ)": 3.78}, "dipole_e_Å": -0.92}, {"state": "the path's start", "is": "a minimum", "energy_eV": -0.91, "lengths_Å": {"Ga86–F145": 4.2, "N133–H146": 1.09, "F145–H146": 1.39, "N133–Ga93": 1.97}, "bonded_neighbours_Å": {"Ga86": "N110 1.90, N77 1.95, N73 1.96, N74 1.96", "Ga93": "N77 1.92, N81 1.93, N80 1.94, N133 1.97", "N133": "H135 1.03, H134 1.03, H146 1.09, Ga93 1.97", "F145": "none", "H146": "N133 1.09"}, "bader_charges_e": {"Ga86": 1.68, "Ga93": 1.68, "N133": -1.32, "F145": -0.8, "H146": 0.56, "sum over the atoms from the gas": -0.24}, "gap_eV": {"r²SCAN+rVV10": 3.06, "HSE06-D3(BJ)": 3.78}, "dipole_e_Å": -0.99}, {"state": "the saddle", "is": "a saddle", "energy_eV": 0.17, "lengths_Å": {"Ga86–F145": 2.73, "N133–H146": 1.04, "F145–H146": 1.51, "N133–Ga93": 1.99}, "angles_deg": {"H146–F145–Ga86": 119, "F145–H146–N133": 137, "Ga93–N133–H146": 101}, "imaginary_wavenumber_per_cm": 163, "stiff_vibrations_per_cm": [1516, 1579, 1715, 3075, 3212, 3270, 3467, 3591], "bonded_neighbours_Å": {"Ga86": "N110 1.91, N77 1.96, N74 1.97, N73 1.98", "Ga93": "N77 1.92, N81 1.93, N80 1.95, N133 1.99", "N133": "H135 1.03, H134 1.03, H146 1.04, Ga93 1.99", "F145": "none", "H146": "N133 1.04"}, "bader_charges_e": {"Ga86": 1.7, "Ga93": 1.7, "N133": -1.32, "F145": -0.83, "H146": 0.52}, "gap_eV": {"r²SCAN+rVV10": 3.06, "HSE06-D3(BJ)": 3.78}, "dipole_e_Å": -0.54}, {"state": "the path's end", "is": "a minimum", "energy_eV": -0.21, "lengths_Å": {"Ga86–F145": 2.2, "N133–H146": 1.01, "F145–H146": 2.02, "N133–Ga93": 2.07}, "stiff_vibrations_per_cm": [1537, 1663, 1705, 3130, 3196, 3512, 3580, 3609], "bonded_neighbours_Å": {"Ga86": "N110 1.94, N77 1.97, N74 1.97, N73 2.01, F145 2.20", "Ga93": "N77 1.93, N81 1.94, N80 1.98, N133 2.07, F145 2.15", "N133": "H146 1.01, H135 1.03, H134 1.03, Ga93 2.07", "F145": "Ga93 2.15, Ga90 2.18, Ga86 2.20", "H146": "N133 1.01"}, "bader_charges_e": {"Ga86": 1.75, "Ga93": 1.75, "N133": -1.23, "F145": -0.84, "H146": 0.39}, "gap_eV": {"r²SCAN+rVV10": 3.06, "HSE06-D3(BJ)": 3.78}, "dipole_e_Å": -0.28, "other_bonds_since_the_reactants": "Ga90–F145 and Ga93–F145 formed"}, {"state": "the surface after the step", "is": "a minimum", "lengths_Å": {"Ga86–F145": 3.59}, "stiff_vibrations_per_cm": [1582, 3477, 3550], "bonded_neighbours_Å": {"Ga86": "N110 1.91, N77 1.95, N73 1.95, N74 1.95", "Ga93": "F145 1.85, N77 1.92, N81 1.92, N80 1.92", "F145": "Ga93 1.85"}, "bader_charges_e": {"Ga86": 1.68, "Ga93": 1.76, "F145": -0.8}, "gap_eV": {"r²SCAN+rVV10": 3.07, "HSE06-D3(BJ)": 3.78}, "band_edges_from_the_vacuum_eV": {"r²SCAN+rVV10": {"highest_filled": -5.55, "lowest_empty": -2.48}, "HSE06-D3(BJ)": {"highest_filled": -6.11, "lowest_empty": -2.33}}, "dipole_e_Å": -0.65, "other_bonds_since_the_reactants": "Ga93–F145 formed"}, {"state": "the leaving gas", "is": "a molecule of NH₃", "lengths_Å": {"N133–H146": 1.01}, "stiff_vibrations_per_cm": [1669, 1669, 3475, 3591, 3592], "bonded_neighbours_Å": {"N133": "H134 1.01, H135 1.01, H146 1.01", "H146": "N133 1.01"}, "bader_charges_e": {"N133": -1.05, "H146": 0.35}, "homo_lumo_gap_eV": {"r²SCAN+rVV10": 6.23, "HSE06-D3(BJ)": 6.76}}]}, "structures": {"about": "Positions in Å of the reacting groups and the atoms that hold them, with the vacuum along +z. The minima and saddles are r²SCAN+rVV10's. The slab is periodic in its plane, so two bonded atoms may be printed a cell apart.", "the path's start": "N73 -1.84 6.36 14.74; N74 -1.83 9.53 14.75; N77 0.91 7.94 14.73; N80 3.67 9.53 14.71; N81 0.92 11.12 14.75; Ga86 -0.91 7.94 15.43; Ga90 -0.92 11.13 15.34; Ga93 1.83 9.52 15.32; N110 -0.83 7.75 17.32; N133 2.03 9.40 17.28; H134 2.14 8.40 17.49; H135 2.91 9.85 17.54; F145 0.26 9.92 18.94; H146 1.25 9.70 17.98", "the saddle": "N73 -1.85 6.34 14.72; N74 -1.81 9.53 14.79; N77 0.90 7.95 14.76; N80 3.68 9.54 14.69; N81 0.92 11.11 14.78; Ga86 -0.92 7.91 15.48; Ga90 -0.92 11.15 15.41; Ga93 1.85 9.52 15.34; N110 -1.02 7.33 17.29; N133 2.31 9.38 17.27; H134 2.33 8.38 17.51; H135 3.18 9.85 17.54; F145 -0.05 9.60 17.45; H146 1.43 9.71 17.71", "the path's end": "N73 -1.84 6.36 14.74; N74 -1.84 9.53 14.75; N77 0.92 7.92 14.74; N80 3.64 9.53 14.73; N81 0.94 11.15 14.74; Ga86 -0.90 7.96 15.50; Ga90 -0.89 11.09 15.41; Ga93 1.78 9.53 15.39; N110 -1.02 7.43 17.35; N133 2.33 9.42 17.38; H134 2.27 8.42 17.61; H135 3.26 9.82 17.60; F145 0.04 9.57 16.66; H146 1.60 9.87 17.91"}, "notes_on_the_results": {"doubts": ["At the path's start F145–H146 parted already. No saddle was located for that, and one may lie higher.", "What leaves is still bonded at the path's end (Ga93–N133), yet its leaving costs little or nothing. The surface's rearrangement afterwards probably hides that cost, so the desorption energy and the largest rise may be far too low.", "One of the potential's lowest adsorbed complexes reacted as DFT relaxed it, by this step or another, so there may be a way with no barrier."]}, "run_times": ["search for the step's paths with the learned potential PET-MAD and D3(BJ) (146 atoms): 4,139 s on 16 vCPUs (AMD EPYC).", "starts for a second search with the learned potential PET-MAD and D3(BJ) (146 atoms): 464 s on 8 vCPUs (AMD EPYC).", "searches for saddles and their ends with a learned potential, and not DFT (146 atoms): 186 s on one shared H100.", "single points on a second search's paths with the learned potential PET-MAD and D3(BJ) (146 atoms): 213 s on 4 vCPUs (AMD EPYC).", "r²SCAN+rVV10 relaxation, with the learned potential PET-MAD choosing the steps, 10 runs (142 to 146 atoms): 65 to 220 s each on 16 vCPUs (AMD EPYC, Intel Xeon).", "r²SCAN+rVV10 single point, with a search for lower electronic states, 13 runs (142 to 146 atoms): 109 to 389 s each on 16 vCPUs (AMD EPYC, Intel Xeon).", "r²SCAN+rVV10 relaxation of a molecule in the DFT code, with the learned potential PET-MAD choosing the steps, 3 runs (2 to 4 atoms): 11 to 23 s each on 8 vCPUs (AMD EPYC, Intel Xeon).", "r²SCAN+rVV10 single point of a molecule in the DFT code, with a search for lower electronic states, 3 runs (2 to 4 atoms): 17 to 23 s each on 8 vCPUs (AMD EPYC).", "r²SCAN+rVV10 search for saddles and their ends in the DFT code, with the learned potential PET-MAD choosing the steps (146 atoms): 1,654 s on 16 vCPUs (AMD EPYC).", "search for the lowest product with the learned potential PET-MAD and D3(BJ) (146 atoms): 321 s on 16 vCPUs (AMD EPYC).", "first guesses at the step's saddles with the learned potential PET-MAD and D3(BJ) (146 atoms): 298 s on 16 vCPUs (Intel Xeon).", "relaxations with a learned potential, and not DFT (142 atoms): 37 s on one shared H100.", "checks of the proposed structures with the learned potential PET-MAD and D3(BJ) (146 atoms): 31 s on 8 vCPUs (AMD EPYC).", "relaxations with the learned potential PET-MAD and D3(BJ) (142 atoms): 47 s on 8 vCPUs (Intel Xeon).", "rev-vdW-DF2 single point, with a search for lower electronic states, 3 runs (142 to 146 atoms): 82 to 116 s each on 16 vCPUs (AMD EPYC).", "RPBE single point, with a search for lower electronic states, 3 runs (142 to 146 atoms): 73 to 112 s each on 16 vCPUs (AMD EPYC).", "HSE06-D3(BJ) single point, with a search for lower electronic states, 2 runs (142 to 144 atoms): 23 to 25 s each on one H200.", "ωB97M-V single point, with a search for lower electronic states, 3 runs (142 to 146 atoms): 53 to 59 s each on one H200.", "rev-vdW-DF2 single point of a molecule in the DFT code, with a search for lower electronic states, 2 runs (2 to 4 atoms): 9 to 10 s each on 8 vCPUs (AMD EPYC).", "RPBE single point of a molecule in the DFT code, with a search for lower electronic states, 2 runs (2 to 4 atoms): 6 to 7 s each on 8 vCPUs (AMD EPYC).", "HSE06-D3(BJ) single point of a molecule in the DFT code, with a search for lower electronic states, 2 runs (2 to 4 atoms): 10 to 12 s each on 8 vCPUs (AMD EPYC).", "ωB97M-V single point of a molecule in the DFT code, with a search for lower electronic states, 2 runs (2 to 4 atoms): 29 to 30 s each on 8 vCPUs (AMD EPYC).", "rev-vdW-DF2 single points on 4 structures in the DFT code, with a search for lower electronic states (146 atoms): 349 s on 16 vCPUs (AMD EPYC).", "RPBE single points on 4 structures in the DFT code, with a search for lower electronic states (146 atoms): 544 s on 16 vCPUs (AMD EPYC).", "HSE06-D3(BJ) single points on 4 structures in the DFT code, with a search for lower electronic states (146 atoms): 97 s on one H200.", "ωB97M-V single points on 4 structures in the DFT code, with a search for lower electronic states (146 atoms): 224 s on one H200.", "r²SCAN+rVV10 force constants by finite differences in the DFT code, 6 runs (142 to 146 atoms): 855 to 1,873 s each on 16 vCPUs (AMD EPYC).", "r²SCAN+rVV10 force constants by finite differences in the DFT code, 2 runs (2 to 4 atoms): 25 to 42 s each on 8 vCPUs (AMD EPYC).", "HSE06-D3(BJ) single point, with a search for lower electronic states (146 atoms): 30 s on one H100."]}